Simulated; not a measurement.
{"formula": "KSr2InBr6", "space_group": "R3", "property": "band gap", "method": {"name": "HSE06, without phonons or spin–orbit coupling, but for the values that name the coupling", "program": "dft"}, "notes": ["Coordinates of k are in the reciprocal axes of the conventional cell."], "values": {"band_gap_eV": 4.27, "gap_type": "direct", "valence_top_at": "zone-boundary point k = (0, 0, 1.5)", "conduction_bottom_at": "zone-boundary point k = (0, 0, 1.5)", "least_direct_gap_eV": 4.27, "band_gap_with_spin_orbit_eV": 4.24}, "structure": {"cell": {"a": 8.076, "c": 20.028}, "sites": [["K", "3a", 0, 0, 0], ["Sr", "3a", 0, 0, 0.2152], ["Sr", "3a", 0, 0, 0.7138], ["In", "3a", 0, 0, 0.4992], ["Br", "9b", 0.0614, 0.3593, 0.2833], ["Br", "9b", 0.0676, 0.7143, 0.7863]], "relaxed_in": "r²SCAN+rVV10", "starting_structure": "a calculated one from the Alexandria database"}, "ground_state": {"method": "r²SCAN+rVV10", "program": "dft", "energy_above_hull_meV_per_atom": 69, "band_gap_eV": 3.72, "magnetic_order": "none"}, "notes_on_the_results": {"notes": ["The gap with spin–orbit coupling is HSE06's, less the 0.03 eV that the coupling takes from the gap in r²SCAN on this structure."], "on_the_method": {"known_error": "In our tests on ten ionic halides to which it gave 4 to 6 eV, HSE06 was 1.1 to 2.6 eV narrower than the measured band gap."}}, "run_times": {"this_property": ["HSE06 single point with band energies (10 atoms, 16 k-points, bands at 2 k-points): 12 s on 16 vCPUs (AMD EPYC).", "r²SCAN single point, 2 runs (10 atoms): 7 s (3×3×3 k-mesh) and 18 s (5×5×5 k-mesh) on 4 vCPUs (Intel Xeon).", "r²SCAN single point with band energies, 2 runs (10 atoms, 3×3×3 k-mesh): 19 s (bands at 26 k-points) and 31 s (bands at 43 k-points) on 4 vCPUs (Intel Xeon).", "r²SCAN+SOC single point with band energies (10 atoms, 3×3×3 k-mesh, with a search for the band edges over many further k-points): 18 s on 16 vCPUs (AMD EPYC).", "Together these used 13 vCPU-minutes.", "Of these, the runs added for a study of the band edges with spin–orbit coupling (methods run: r²SCAN, r²SCAN+SOC) used 9.8 vCPU-minutes.", "A calculation may also rest on runs that weren't added for it."]}}